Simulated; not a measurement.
{"formula": "Sc2MgS", "space_group": "R-3m", "property": "optical response and colour of a metal", "method": {"name": "r²SCAN", "program": "dft", "known_error": "In our tests on 21 metals, its reflectance near 633 nm missed the measured one by 4 percentage points in the median, but by 19 to 28 in copper, TiN and AuAl₂, and in an earlier test by 38 in VN."}, "notes": ["The spectrum is that of independent particles, without local fields or spin–orbit coupling. The free electrons' damping isn't calculated, but taken as 0.1 eV. The transitions between bands are smeared by 0.1 eV, and their lifetimes, which would smooth peaks and dips, are left out.", "A reflectance is a flat surface's at normal incidence, and the colour is that of its mirror reflection in daylight. They and ε are means over polarisations. The film is free-standing and has that mean ε, and the sunlight is AM1.5G. The sphere is far smaller than the wavelength, and a value for a range is a mean over photon energy. The dip is the lowest clear local minimum from 390 to 750 nm, and its place is only rough.", "The lowest plasmon is taken as the first energy at which ε₁ rises through zero with an ε₂ under 2, or under 5 if that zero is sharp. The strongest peak of energy loss can lie far higher."], "values": {"unscreened_plasma_energy_of_free_electrons_eV": 3.16, "polarisation_of_plasmon_and_onset": "along c", "lowest_plasmon_eV": 5.27, "interband_onset_eV": null, "reflectance_percent": {"450 nm": 54, "550 nm": 52, "633 nm": 51, "650 nm": 51}, "permittivity_at_633_nm": {"ε1": -0.33, "ε2": 17}, "dip_in_reflectance": {"wavelength_nm": 700, "reflectance_percent": 48}, "interband_ε2": {"0.5 eV": 41, "0.75 eV": 48, "1 eV": 31, "1.25 eV": 17, "1.5 eV": 16, "2 eV": 16, "3 eV": 6.9, "5 eV": 5.1}, "plasmonic_quality_−ε1/ε2_at_633_nm": 0.02, "colour_CIELAB": {"L*": 77, "a*": -2, "b*": -2, "C*": 3}, "sunlight_absorbed_by_an_opaque_piece_percent": 45, "daylight_through_a_10_nm_film_percent": 28, "width_of_hyperbolic_range_eV": 0.0, "absorption_of_a_small_sphere_in_water_um2_per_um3": {"400 to 700 nm": 23, "700 to 1350 nm": 7.6}, "mean_interband_ε2_from_800_to_2500_nm": 31}, "structure": {"cell": {"a": 3.52, "c": 24.052}, "sites": [["Sc", "6c", 0, 0, 0.2293], ["Mg", "3a", 0, 0, 0], ["S", "3b", 0, 0, 0.5]], "relaxed_in": "r²SCAN", "starting_structure": "a calculated one from the Alexandria database"}, "ground_state": {"method": "r²SCAN", "program": "dft", "energy_above_hull_meV_per_atom": 37, "magnetic_order": "none"}, "notes_on_the_results": {"notes": ["The free electrons' plasma energy is 3.16 eV (3.1 across c and 3.2 along c). The plasmon is given for light polarised along c, since no other principal axis has a lower one. That polarisation's ε₁ first rises through zero at 0.71 eV, but with an ε₂ of 36 that is too damped to count as a plasmon. The lowest zero that is sharp, or has little loss, is the plasmon at 5.27 eV. By axis, the lowest plasmons are: 7.18 eV (a zero at 0.46 eV is too damped) across c and 5.27 eV (a zero at 0.71 eV is too damped) along c.", "Up to 8 eV, the mean ε₂ of the transitions between bands has local peaks of 54 at 0.8 eV and 7.6 at 4.4 eV. For light polarised along c, the ε₂ of the transitions between bands is already over 1 at 0.3 eV, the lowest energy that is looked at, so no onset is given. A clear window, in which it stays under 1 just above the plasmon, is looked for only where the plasmon lies under 5 eV.", "At 633 nm, by axis, ε is −0.59 + 15i across c and 0.19 + 21i along c. Depending on the polarisation, it reflects 50% across c and 54% along c, a contrast of 4 points.", "Between 0.5 and 5 eV, a small sphere of it in water absorbs with its most prominent peak at 3.80 eV, where its cross-section for each volume is 55 μm² per μm³ and ε is −1.3 + 4.5i for the polarisation that absorbs most. By 5 eV that cross-section has risen further, to 87. The sphere's plasmon needs ε₁ near −3.5 and a small ε₂.", "From 5.80 eV to 6.53 eV, ε₁ is negative for one polarisation and positive for another, and that is the widest of several such stretches. But to count as hyperbolic it has to be larger in size than ε₂ in both, and no such range is 0.05 eV wide. Within that stretch it comes nearest at 6.16 eV, where ε is −1.9 + 2.5i across c and 1.2 + 3.5i along c."]}, "run_times": {"this_property": ["r²SCAN single point with independent-particle optics (4 atoms, 784 k-points, 56 bands, k·p interpolation between the k-points): 29 s on 4 vCPUs (AMD EPYC)."]}}